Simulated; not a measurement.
{"material": "La on α-Ga₂O₃(0001)", "family": "contacts to zinc oxide and gallium oxide", "design": {"semiconductor": "alpha-Ga2O3", "face": "(0001)", "contact": "La"}, "name": "La on α-Ga₂O₃(0001)", "semiconductor": "alpha-Ga2O3", "semiconductor_face": "(0001)", "contact": "La", "contact_structure": "fcc", "contact_space_group": "Fm-3m", "spin": "none, so any magnetic order is left out", "terminating_element": null, "segregated_element": null, "method": "Periodic cells of alternating semiconductor and contact, each with two interfaces and its own orientation of the contact, which takes the strain. The learned potential PET-MAD chose each cell's endings and arrangement. Our DFT code then relaxed all but the semiconductor's middle in r²SCAN (PAW, 480 eV). A barrier joins r²SCAN's Fermi level to the bulk's HSE06 band edges through the electrostatic potential in that middle, with spin–orbit coupling in the valence edge. It and the interface energy are means of the cell's two interfaces. The interface energy is against the bulk semiconductor and the strained contact, whose strain energy is the learned potential's, at the chemical potentials given, and against the pure element for any added atoms. A relaxation has settled once its forces are under 0.12 eV/Å and the next step promises under 0.03 eV, or once they are under 0.35 eV/Å and two steps have gained under 0.03 eV.", "check_against_measurements": {"summary": "This method failed its comparison with measurements on such contacts. Against published electron barriers of 28 contacts on ZnO and β-Ga₂O₃, it was 0.57 eV off (root mean square), and 0.28 eV too low on average. The difference between two contacts was 0.75 eV off, which is worse than the 0.25 eV of predicting none, as it makes barriers vary with the metal far more than measured ones do. Compounds and interface energies are unchecked. That comparison came before the search was made to favour stoichiometric faces, and a rerun of most of its cases was still worse than predicting none. The calculated gaps of ZnO and β-Ga₂O₃ are only 2.50 and 4.19 eV, against a measured 3.35 (as quoted in Allen's thesis, University of Canterbury, 2008) and 4.88 (as quoted by Mock et al., Physical Review B 96, 245205, 2017), so hole barriers are probably too low. So these values are this method's, and aren't known to be a real contact's.", "properties": {}}, "notes": ["every interface is clean and at 0 K; the search lets the outer 3 to 4 Å of each crystal mix, which for a reactive metal can take up most or all of the contact, as that may be only 11 Å thick", "the search is short and can miss the lowest arrangement, and the barriers have no image lowering or band bending", "the k-mesh is shifted to leave out the zone's centre, so states at a band's very edge aren't sampled; a negative barrier means that the Fermi level lies in the band, and its size is rough", "VASP supplied the band edges' small steps from the k-mesh to the true extrema, and the spin–orbit shift"], "caution": "Some of these results are doubtful; see the notes after them.", "electron_barrier_eV": -0.15, "hole_barrier_eV": 4.77, "hse06_band_gap_eV": 4.62, "interface_energy_J_per_m2": -7.5, "values_are": "means over the cells", "cells_without_a_result": 0, "barrier_standard_error_eV": 0.27, "barrier_standard_error_is": "from the 0.27 eV by which such a contact's cells usually scatter", "chemical_potentials_against_the_elements_eV": {"Ga": -2.59, "O": -1.72, "La": 0.0}, "cells": [{"contact_face": "(100)", "contact_strains_percent": [-2.0, -5.7], "area_angstrom2": 64.5, "formula": "Ga60La24O103", "electron_barrier_eV": -0.15, "hole_barrier_eV": 4.77, "interface_energy_J_per_m2": -7.5, "rough_electron_barriers_at_the_semiconductors_upper_and_lower_faces_from_the_field_in_its_middle_eV": [-0.06, -0.24], "k_mesh": [6, 2, 1], "largest_force_eV_per_angstrom": 0.305, "relaxation_settled": true, "thickest_mixed_layer_angstrom": 5.4, "contact_atoms": 24, "contact_atoms_over_3.6_angstrom_from_the_semiconductors": 1, "structure_from_the_learned_potential": {"lattice_angstrom": [[4.984, 0.0, 0.0], [-2.492, 12.95, 0.0], [-1.477, 1.872, 37.94]], "species": ["O", "O", "La", "La", "O", "La", "La", "O", "La", "O", "O", "O", "O", "O", "La", "La", "La", "La", "O", "O", "Ga", "Ga", "Ga", "Ga", "Ga", "Ga", "O", "O", "O", "O", "O", "O", "O", "O", "O", "Ga", "Ga", "Ga", "Ga", "Ga", "Ga", "O", "O", "O", "O", "O", "O", "O", "O", "O", "Ga", "Ga", "Ga", "Ga", "Ga", "Ga", "O", "O", "O", "O", "O", "O", "O", "O", "O", "Ga", "Ga", "Ga", "Ga", "Ga", "Ga", "O", "O", "O", "O", "O", "O", "O", "O", "O", "Ga", "Ga", "Ga", "Ga", "Ga", "Ga", "O", "O", "O", "O", "O", "O", "O", "O", "O", "Ga", "Ga", "Ga", "Ga", "Ga", "Ga", "O", "O", "O", "O", "O", "O", "O", "O", "O", "Ga", "Ga", "Ga", "Ga", "Ga", "Ga", "O", "O", "O", "O", "O", "O", "O", "O", "O", "Ga", "Ga", "Ga", "Ga", "Ga", "Ga", "O", "O", "O", "O", "O", "O", "O", "O", "O", "Ga", "Ga", "Ga", "Ga", "Ga", "Ga", "O", "O", "O", "O", "O", "O", "O", "O", "O", "Ga", "Ga", "Ga", "Ga", "Ga", "La", "O", "O", "Ga", "O", "O", "O", "La", "La", "La", "O", "La", "O", "O", "O", "O", "La", "La", "La", "La", "O", "La", "La", "La", "La", "La", "La"], "cartesian_positions_angstrom": [[1.284, 6.87, -16.412], [-1.418, 9.357, -16.143], [3.638, 1.702, -15.999], [1.221, 4.343, -16.054], [1.136, 1.714, -15.928], [-1.369, 11.836, -15.784], [-1.268, 6.887, -16.028], [3.74, 4.353, -15.785], [1.129, 9.289, -15.748], [-0.685, 6.696, -13.813], [1.393, 4.081, -13.757], [3.604, 1.661, -13.717], [-1.469, 12.428, -13.56], [0.575, 9.826, -13.583], [1.089, 1.809, -13.146], [3.808, 4.496, -13.136], [1.028, 11.983, -12.95], [-0.239, 8.172, -12.144], [2.47, 7.558, -11.494], [-0.123, 3.041, -11.453], [2.499, 10.297, -10.525], [2.577, 1.269, -10.437], [0.046, 5.644, -10.437], [0.026, 11.459, -9.894], [2.485, 7.269, -9.683], [0.045, 2.855, -9.649], [1.578, 5.708, -9.141], [4.064, 1.375, -9.09], [-0.717, 7.125, -9.11], [1.818, 2.765, -9.095], [1.649, 8.81, -9.078], [-0.973, 10.023, -9.044], [1.756, 0.107, -8.97], [-0.733, 4.448, -9.006], [1.764, 11.406, -8.944], [2.502, 4.304, -8.134], [-2.458, 12.928, -8.103], [-0.005, 8.661, -8.111], [2.489, 10.086, -7.589], [2.497, 1.404, -7.545], [-0.006, 5.756, -7.54], [3.272, 2.993, -6.813], [0.777, 7.305, -6.82], [0.983, 4.305, -6.809], [3.234, 5.646, -6.815], [0.755, 1.341, -6.797], [-1.532, 8.618, -6.797], [3.492, 0.002, -6.746], [-1.715, 11.633, -6.743], [0.757, 9.935, -6.747], [2.489, 7.204, -5.897], [0.008, 11.509, -5.895], [0.003, 2.87, -5.894], [2.492, 4.316, -5.298], [-0.001, 8.646, -5.286], [4.983, -0.009, -5.28], [-0.747, 4.201, -4.546], [1.727, 5.883, -4.537], [-0.97, 7.182, -4.54], [1.741, 8.498, -4.522], [-0.768, 10.201, -4.513], [1.509, 11.5, -4.51], [-0.751, 12.834, -4.52], [4.226, 1.578, -4.52], [1.52, 2.876, -4.533], [0.0, 5.755, -3.657], [2.492, 10.072, -3.657], [2.492, 1.439, -3.657], [2.492, 7.194, -3.064], [0.0, 11.511, -3.064], [0.0, 2.878, -3.064], [3.249, 8.761, -2.24], [0.757, 7.066, -2.24], [3.471, 5.755, -2.24], [3.249, 0.128, -2.24], [-1.736, 11.382, -2.24], [0.979, 10.072, -2.24], [0.757, 4.445, -2.24], [3.249, 2.75, -2.24], [0.979, 1.439, -2.24], [0.0, 8.633, -1.417], [0.0, 0.0, -1.417], [2.492, 4.316, -1.417], [0.0, 5.755, -0.823], [2.492, 10.072, -0.823], [2.492, 1.439, -0.823], [1.736, 5.627, 0.0], [-0.757, 7.322, 0.0], [1.513, 8.633, 0.0], [-0.757, 9.944, 0.0], [1.736, 11.639, 0.0], [-0.979, 12.95, 0.0], [4.228, 1.311, 0.0], [1.736, 3.006, 0.0], [4.005, 4.316, 0.0], [2.492, 7.194, 0.823], [0.0, 11.511, 0.823], [0.0, 2.878, 0.823], [0.0, 8.633, 1.417], [2.492, 12.95, 1.417], [2.492, 4.316, 1.417], [0.757, 10.2, 2.24], [3.249, 8.505, 2.24], [0.979, 7.194, 2.24], [0.757, 1.567, 2.24], [0.757, 12.821, 2.24], [-1.513, 11.511, 2.24], [3.249, 5.884, 2.24], [0.757, 4.188, 2.24], [3.471, 2.878, 2.24], [2.492, 10.072, 3.064], [2.492, 1.439, 3.064], [0.0, 5.755, 3.064], [2.492, 7.194, 3.657], [0.0, 11.511, 3.657], [0.0, 2.878, 3.657], [-0.761, 7.055, 4.514], [1.736, 8.758, 4.512], [-0.979, 10.087, 4.515], [1.727, 11.401, 4.534], [1.748, 0.129, 4.538], [4.012, 1.445, 4.546], [1.729, 2.736, 4.528], [-0.754, 4.436, 4.518], [1.512, 5.756, 4.513], [-0.005, 8.63, 5.271], [2.506, 12.968, 5.317], [2.487, 4.306, 5.25], [2.483, 10.087, 5.872], [2.49, 1.443, 5.925], [0.005, 5.735, 5.896], [-1.509, 8.644, 6.71], [3.231, 5.662, 6.737], [-1.758, 11.642, 6.781], [0.786, 9.925, 6.77], [0.751, 7.287, 6.78], [0.949, 4.314, 6.787], [3.292, 2.975, 6.806], [0.923, 12.943, 6.865], [0.785, 1.312, 6.873], [2.506, 7.238, 7.5], [-0.023, 11.446, 7.59], [0.002, 2.901, 7.785], [2.498, 4.36, 7.995], [-0.031, 8.604, 8.1], [2.48, 12.877, 8.14], [-0.805, 10.166, 8.906], [1.706, 8.433, 8.971], [1.577, 2.962, 9.012], [-1.008, 7.223, 9.02], [4.068, 4.233, 9.096], [4.318, 1.441, 9.108], [1.468, 11.535, 9.144], [1.69, 5.744, 9.215], [-0.842, 12.723, 9.212], [2.475, 1.402, 9.379], [2.37, 10.017, 9.737], [-0.117, 5.76, 9.985], [2.389, 7.206, 10.426], [-0.131, 11.271, 10.544], [2.418, 4.112, 11.111], [2.837, 1.848, 11.183], [0.97, 9.829, 11.221], [-0.275, 1.334, 11.258], [-1.586, 10.266, 11.281], [0.338, 3.113, 11.882], [0.022, 12.204, 12.222], [-0.404, 8.407, 12.438], [2.161, 11.382, 12.88], [1.914, 1.299, 13.307], [2.633, 4.095, 13.542], [-0.034, 4.591, 13.661], [-1.652, 9.538, 14.147], [0.278, 6.95, 14.277], [-1.698, 12.579, 14.63], [0.585, 2.571, 14.866], [2.037, 8.13, 15.435], [-0.672, 10.976, 15.891], [2.178, 3.77, 16.147], [4.728, 0.956, 16.27], [2.278, 6.08, 16.601], [-0.258, 6.255, 16.937], [2.243, 6.125, 19.066], [-0.302, 3.275, 19.417], [2.164, 11.48, 19.21], [-0.255, 8.909, 19.018], [2.075, 0.736, 18.989]]}, "structure_relaxed_in_r2scan": {"lattice_angstrom": [[4.984, 0.0, 0.0], [-2.492, 12.95, 0.0], [-1.538, 1.736, 38.184]], "species": ["O", "O", "La", "La", "O", "La", "La", "O", "La", "O", "O", "O", "O", "O", "La", "La", "La", "La", "O", "O", "Ga", "Ga", "Ga", "Ga", "Ga", "Ga", "O", "O", "O", "O", "O", "O", "O", "O", "O", "Ga", "Ga", "Ga", "Ga", "Ga", "Ga", "O", "O", "O", "O", "O", "O", "O", "O", "O", "Ga", "Ga", "Ga", "Ga", "Ga", "Ga", "O", "O", "O", "O", "O", "O", "O", "O", "O", "Ga", "Ga", "Ga", "Ga", "Ga", "Ga", "O", "O", "O", "O", "O", "O", "O", "O", "O", "Ga", "Ga", "Ga", "Ga", "Ga", "Ga", "O", "O", "O", "O", "O", "O", "O", "O", "O", "Ga", "Ga", "Ga", "Ga", "Ga", "Ga", "O", "O", "O", "O", "O", "O", "O", "O", "O", "Ga", "Ga", "Ga", "Ga", "Ga", "Ga", "O", "O", "O", "O", "O", "O", "O", "O", "O", "Ga", "Ga", "Ga", "Ga", "Ga", "Ga", "O", "O", "O", "O", "O", "O", "O", "O", "O", "Ga", "Ga", "Ga", "Ga", "Ga", "Ga", "O", "O", "O", "O", "O", "O", "O", "O", "O", "Ga", "Ga", "Ga", "Ga", "Ga", "La", "O", "O", "Ga", "O", "O", "O", "La", "La", "La", "O", "La", "O", "O", "O", "O", "La", "La", "La", "La", "O", "La", "La", "La", "La", "La", "La"], "cartesian_positions_angstrom": [[1.319, 7.009, -16.38], [-1.36, 9.589, -16.317], [3.68, 1.765, -16.11], [1.268, 4.408, -16.132], [1.189, 1.752, -15.864], [-1.32, 12.067, -15.944], [-1.219, 7.013, -16.043], [3.784, 4.438, -15.723], [1.167, 9.508, -15.985], [-0.706, 6.767, -13.791], [1.381, 4.16, -13.823], [3.646, 1.824, -13.781], [-1.536, 12.481, -13.647], [0.718, 9.827, -13.71], [1.135, 1.881, -13.241], [3.816, 4.525, -13.254], [1.157, 12.008, -12.996], [-0.001, 8.23, -12.25], [2.491, 7.7, -11.41], [-0.068, 3.138, -11.444], [2.472, 10.229, -10.559], [2.603, 1.005, -10.497], [0.045, 5.595, -10.431], [0.042, 11.357, -9.953], [2.516, 7.252, -9.655], [0.051, 2.808, -9.676], [1.582, 5.698, -9.107], [4.042, 1.356, -9.063], [-0.721, 7.069, -8.986], [1.773, 2.759, -8.985], [1.675, 8.747, -8.942], [-0.978, 9.983, -8.99], [1.734, 0.071, -8.937], [-0.733, 4.417, -8.982], [1.75, 11.361, -8.909], [2.5, 4.288, -8.133], [-2.479, 12.896, -8.118], [-0.007, 8.634, -8.076], [2.489, 10.059, -7.6], [2.473, 1.41, -7.605], [-0.015, 5.747, -7.549], [3.256, 2.983, -6.762], [0.759, 7.283, -6.734], [0.975, 4.317, -6.749], [3.233, 5.621, -6.758], [0.751, 1.313, -6.743], [-1.526, 8.617, -6.716], [3.475, 0.011, -6.724], [-1.733, 11.615, -6.703], [0.759, 9.924, -6.692], [2.484, 7.19, -5.887], [0.006, 11.512, -5.909], [-0.003, 2.864, -5.902], [2.491, 4.308, -5.308], [-0.006, 8.645, -5.281], [4.985, -0.007, -5.303], [-0.756, 4.191, -4.501], [1.738, 5.875, -4.49], [-0.978, 7.186, -4.49], [1.732, 8.493, -4.476], [-0.76, 10.2, -4.469], [1.508, 11.51, -4.479], [-0.756, 12.826, -4.484], [4.23, 1.571, -4.484], [1.514, 2.878, -4.495], [0.0, 5.755, -3.657], [2.492, 10.072, -3.657], [2.492, 1.439, -3.657], [2.492, 7.194, -3.064], [0.0, 11.511, -3.064], [0.0, 2.878, -3.064], [3.249, 8.761, -2.24], [0.757, 7.066, -2.24], [3.471, 5.755, -2.24], [3.249, 0.128, -2.24], [-1.736, 11.382, -2.24], [0.979, 10.072, -2.24], [0.757, 4.445, -2.24], [3.249, 2.75, -2.24], [0.979, 1.439, -2.24], [0.0, 8.633, -1.417], [0.0, 0.0, -1.417], [2.492, 4.316, -1.417], [0.0, 5.755, -0.823], [2.492, 10.072, -0.823], [2.492, 1.439, -0.823], [1.736, 5.627, 0.0], [-0.757, 7.322, 0.0], [1.513, 8.633, 0.0], [-0.757, 9.944, 0.0], [1.736, 11.639, 0.0], [-0.979, 12.95, 0.0], [4.228, 1.311, 0.0], [1.736, 3.006, 0.0], [4.005, 4.316, 0.0], [2.492, 7.194, 0.823], [0.0, 11.511, 0.823], [0.0, 2.878, 0.823], [0.0, 8.633, 1.417], [2.492, 12.95, 1.417], [2.492, 4.316, 1.417], [0.757, 10.2, 2.24], [3.249, 8.505, 2.24], [0.979, 7.194, 2.24], [0.757, 1.567, 2.24], [0.757, 12.821, 2.24], [-1.513, 11.511, 2.24], [3.249, 5.884, 2.24], [0.757, 4.188, 2.24], [3.471, 2.878, 2.24], [2.492, 10.072, 3.064], [2.492, 1.439, 3.064], [0.0, 5.755, 3.064], [2.492, 7.194, 3.657], [0.0, 11.511, 3.657], [0.0, 2.878, 3.657], [-0.752, 7.059, 4.466], [1.731, 8.771, 4.459], [-0.976, 10.081, 4.476], [1.736, 11.401, 4.495], [1.739, 0.134, 4.501], [4.008, 1.438, 4.502], [1.736, 2.742, 4.49], [-0.754, 4.442, 4.474], [1.51, 5.746, 4.466], [-0.0, 8.623, 5.273], [2.499, 12.97, 5.325], [2.496, 4.314, 5.263], [2.495, 10.078, 5.876], [2.479, 1.453, 5.925], [0.013, 5.748, 5.906], [-1.515, 8.633, 6.656], [3.228, 5.652, 6.671], [-1.752, 11.652, 6.739], [0.781, 9.948, 6.719], [0.797, 7.314, 6.694], [0.95, 4.306, 6.739], [3.287, 2.991, 6.747], [0.93, 12.944, 6.8], [0.761, 1.316, 6.816], [2.526, 7.209, 7.578], [-0.02, 11.466, 7.587], [-0.021, 2.924, 7.801], [2.484, 4.369, 7.994], [-0.004, 8.624, 8.058], [2.477, 12.895, 8.132], [-0.8, 10.176, 8.853], [1.713, 8.437, 8.945], [1.572, 2.946, 8.955], [-0.964, 7.25, 8.863], [4.073, 4.257, 9.03], [4.287, 1.458, 9.07], [1.489, 11.526, 9.072], [1.696, 5.784, 9.092], [-0.827, 12.732, 9.142], [2.459, 1.41, 9.427], [2.386, 10.003, 9.722], [-0.208, 5.87, 9.941], [2.144, 7.212, 10.566], [-0.098, 11.262, 10.533], [2.375, 4.164, 11.136], [2.774, 1.889, 11.193], [0.988, 9.808, 11.128], [-0.272, 1.524, 11.3], [-1.565, 10.297, 11.238], [0.124, 3.358, 11.746], [0.115, 12.244, 12.127], [-0.425, 8.335, 12.342], [2.174, 11.312, 12.903], [2.029, 1.236, 13.411], [2.532, 4.093, 13.491], [-0.117, 4.476, 13.76], [-1.617, 9.543, 14.143], [0.019, 6.86, 14.333], [-1.658, 12.53, 14.602], [0.597, 2.456, 14.862], [2.023, 7.986, 15.199], [-0.625, 10.881, 15.85], [2.045, 3.709, 16.385], [4.733, 0.877, 16.31], [2.195, 6.071, 16.578], [-0.339, 6.237, 16.873], [2.2, 6.082, 19.153], [-0.369, 3.385, 19.491], [2.206, 11.326, 19.291], [-0.268, 8.765, 19.335], [2.114, 0.996, 18.963]]}}], "notes_on_the_results": {"known_limit": "This design's search didn't favour stoichiometric faces.", "notes": ["in cell 1 one or more of the contact's atoms have at least four O neighbours, as in their oxide, which the mixed layer's thickness can miss; the barrier is that of this reacted interface", "in cell 1 the two interfaces together hold much more O than the semiconductor's formula gives, as the search could add and remove atoms; a real contact with less O to draw on could have another barrier", "the chemical potentials given are in the middle of the range that the two crystals allow; the search could add or remove atoms at those, as if from a reservoir, and the interface energy includes what that gained; had the two crystals been their only source, with pure elements left over, the same cells would give about −4.7 J/m², or less if those elements reacted in turn", "at electron barriers under 0.27 eV the Fermi level is inside r²SCAN's own conduction band, whose electrons may hold the barrier up", "in its cell the two crystals have mixed, so the interface isn't abrupt: the barrier there is that of the mixed layer found, and not of the contact's own crystal and face, and the interface energy includes the heat of that reaction, as far as this thin cell and short search let it go"]}, "run_times": ["structure search with the learned potential PET-MAD (187 atoms): 933 s on 16 vCPUs (AMD EPYC).", "r²SCAN relaxation in our DFT code (187 atoms): 787 s on 16 vCPUs (Intel Xeon).", "r²SCAN single point in our DFT code (187 atoms): 1,032 s on 16 vCPUs (Intel Xeon)."]}